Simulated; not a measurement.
{"molecule": "SnH2(tBu)", "what": "The cross section and rate for the ionisation of (tert-butyl)dihydridotin by electrons, with its polarisability, in the gas", "formula": "C4H11Sn", "ligands": {"tBu": "tert-butyl"}, "about": "Each species is calculated as one molecule in vacuum, in its lowest form found. Molecules are chosen to fill series, and some have never been made.", "series": ["The ions of MH2(tBu), in the gas", "The ions of Sn(tBu)X2, in the gas", "The ions of SnH2X, in the gas", "The ions of SnHₙ(tBu), in the gas"], "method": {"structure": "The lowest form found of the neutral, a doublet, from starts that the learned potential OrbMol-v2 proposed. It was relaxed in ωB97X-D3(BJ), in PySCF.", "cross_section": "The binary-encounter-Bethe (BEB) model of Kim and Rudd (Phys. Rev. A 50, 3954), a formula with no fitted constant, on the binding and kinetic energies of Hartree–Fock orbitals from PySCF 2.15.1. Those are in def2-TZVP. The level with the largest share (94%) of the orbital that ωB97X-D3(BJ)'s ion lacks is moved to ωB97M-V's vertical ionisation energy, as is any that lies above that, and the others keep Hartree–Fock's energies, which are often too deep. The rates depend strongly on those levels, so they're rougher than the peak. It's the total over all the ions that a collision gives, but leaves out excitation followed by autoionisation. Orbitals of like energies are listed together. Atoms beyond Ne have that basis uncontracted, and SBKJC core potentials, after Huo and Kim (Chem. Phys. Lett. 319, 576). Ionisation from those cores is left out.", "on_G₀W₀'s_levels": "The same sum, on ωB97X-D3(BJ)'s orbitals in that basis, with their binding energies from PySCF's G₀W₀ (density-fitted, by analytic continuation), and with no level moved. Each estimates a band of the photoelectron spectrum, without spin–orbit coupling, though beyond about 20 eV a real band often breaks up into satellites. Levels that DFT puts deeper than 40 eV only keep DFT's energies, and are marked so. A level's make-up is Löwdin's, in the free atoms' orbitals. Each spin has levels of its own, which only roughly stand for the ion's multiplets.", "dipole_and_polarisability": "ωB97M-V without its VV10 term, in PySCF, with all electrons in x2c-TZVPPall and diffuse functions. The polarisability is the electronic part alone, from the dipole in small static fields."}, "checks_against_measurements": ["On 13 measured peak cross sections of main-group molecules (etchants, CO2 and halides of Si, Ga, Ge and Sn), BEB on Hartree–Fock's levels is off by a mean of 1.54 Å² (20.6%), and it misses the limits that were set beforehand (20% in values, 50% in their differences, and 85% of those with the right sign). Its mean signed error is -9.8%, and its largest is 3.71 Å². Its differences between related molecules are 38% off, and 10 of the 11 that are clearly not zero have the right sign. On those 13, BEB on G₀W₀'s levels is off by 22.7%, and misses the limits too. On 7 more (alcohols, oxides of nitrogen and C2H2), which are too few to judge, the two are off by 12.5% and 20.6%, or 16.1% and 19.5% with a rough value for SiMe4.", "The rates, and the cross sections away from the peak, aren't checked.", "On 240 measured photoelectron bands up to 20 eV, of 50 small closed-shell molecules with no metal (matched in order), G₀W₀ is off by a mean of 0.24 eV (1.6%) and at most 1.0 eV, which passes the limit of 3% that was set beforehand. On 58 measured first bands of closed shells, many with heavy atoms, G₀W₀ is off by a mean of 0.15 eV (1.3%) and at most 0.5 eV, which passes the limit of 3% that was set beforehand. Radicals' aren't checked.", "On 16 measured polarisabilities (of hydrides, halides, three metallocenes and OsO4), ωB97M-V is off by a mean of 0.31 Å³ (3.6%), which passes the limit of 6% that was set beforehand, as do its trends. It had no case like this one, so this counts as unchecked."], "vertical_ionisation_energy_eV": {"ωB97M-V": 7.57, "PBE0-D3(BJ)": 7.53, "r²SCAN-D4": 7.59, "B2GP-PLYP-D3(BJ)": 7.52, "CCSD(T)": 7.57}, "Hartree–Fock_orbitals_[binding_eV,kinetic_eV,electrons]": [[8.2, 14.2, 1, "moved to the ionisation energy"], [9.7, 24.3, 1], [10.3, 22.8, 1], [11.5, 12.8, 1], [11.9, 13.0, 1], [12.9, 34.1, 4], [14.1, 28.3, 2], [14.7, 26.5, 4], [15.4, 16.4, 1], [15.9, 18.4, 1], [16.3, 25.7, 4], [17.6, 18.4, 1], [18.1, 17.2, 1], [20.4, 31.9, 2], [25.4, 34.7, 4], [29.4, 34.2, 2], [305.5, 435.9, 8]], "BEB_cross_section_Å²": {"8 eV": 0.0869, "10 eV": 0.522, "12 eV": 1.21, "15 eV": 2.83, "20 eV": 6.44, "30 eV": 11.5, "50 eV": 15.2, "70 eV": 15.6, "100 eV": 14.9, "200 eV": 11.4, "500 eV": 6.49, "1000 eV": 3.89}, "its_peak": {"eV": 66, "Å²": 15.6}, "BEB_rate_coefficient_for_Maxwellian_electrons_m³_per_s": {"kT = 2 eV": {"value": 7.2e-16, "with_the_methods'_highest_and_lowest_ionisation_energies": [7.2e-16, 7.4e-16]}, "kT = 3 eV": {"value": 4.5e-15, "with_the_methods'_highest_and_lowest_ionisation_energies": [4.5e-15, 4.5e-15]}, "kT = 5 eV": {"value": 2.5e-14, "with_the_methods'_highest_and_lowest_ionisation_energies": [2.5e-14, 2.5e-14]}, "kT = 10 eV": {"value": 1.2e-13, "with_the_methods'_highest_and_lowest_ionisation_energies": [1.2e-13, 1.2e-13]}}, "on_G₀W₀'s_levels": {"G₀W₀_levels_[binding_eV,kinetic_eV,electrons,make-up]": [[7.8, 14.5, 1, "67% Sn 5p"], [9.4, 24.8, 1, "45% C 2p, 28% H 1s"], [9.8, 23.8, 1, "40% C 2p, 30% H 1s"], [11.1, 13.2, 1, "62% H 1s, 34% Sn 5p"], [11.4, 13.5, 1, "62% H 1s, 33% Sn 5p"], [12.0, 34.7, 4, "74% C 2p, 23% H 1s"], [13.3, 29.0, 2, "57% C 2p, 42% H 1s"], [13.8, 27.0, 4, "60% C 2p, 36% H 1s"], [14.5, 18.2, 1, "41% H 1s, 30% C 2p"], [14.9, 19.7, 1, "38% C 2p, 36% H 1s"], [15.2, 26.1, 4, "67% C 2p, 28% H 1s"], [16.4, 19.1, 2, "43% C 2p, 28% H 1s"], [18.2, 30.3, 2, "37% C 2p, 26% C 2s"], [22.4, 35.5, 4, "48% C 2s, 33% H 1s"], [25.3, 34.8, 2, "65% C 2s"], [279.6, 435.5, 8, "99% C 1s", "DFT's"]], "BEB_cross_section_Å²": {"8 eV": 0.0287, "10 eV": 0.477, "12 eV": 1.27, "15 eV": 3.33, "20 eV": 7.52, "30 eV": 13.0, "50 eV": 16.8, "70 eV": 17.2, "100 eV": 16.3, "200 eV": 12.4, "500 eV": 7.02, "1000 eV": 4.2}, "its_peak": {"eV": 64, "Å²": 17.3}, "BEB_rate_coefficient_for_Maxwellian_electrons_m³_per_s": {"kT = 2 eV": 7.4e-16, "kT = 3 eV": 5e-15, "kT = 5 eV": 2.8e-14, "kT = 10 eV": 1.3e-13}, "agreement": "Its first level, at 7.84 eV, is 3% above ωB97M-V's vertical ionisation energy without its spin–orbit shift. Its peak is 10% above that on Hartree–Fock's levels, and its rate at kT = 3 eV is 10% above theirs."}, "in_ωB97M-V": {"dipole_moment_D": 1.06, "mean_polarisability_Å³": 14.8}, "atoms_in_ωB97X-D3(BJ)_Å": "Sn 0.000 0.000 0.000; H -0.139 -1.214 -1.220; H -1.600 0.521 0.386; C 2.492 1.242 -1.251; C 1.089 1.692 -0.835; C 0.293 2.156 -2.061; C 1.168 2.814 0.203; H 3.039 2.081 -1.722; H 3.086 0.902 -0.387; H 2.458 0.418 -1.983; H 0.798 3.020 -2.535; H 0.211 1.364 -2.824; H -0.727 2.477 -1.793; H 1.735 2.506 1.097; H 0.167 3.138 0.533; H 1.677 3.697 -0.226", "run_times": ["ωB97X-D3(BJ) relaxations of a neutral species, with its vibrations, and its single points in four functionals and with spin–orbit coupling, and its ions at that structure, its Hartree–Fock orbitals and its dipole in small fields, in PySCF (16 atoms): 672 s on 8 vCPUs (AMD EPYC).", "ωB97X-D3(BJ) single points of a neutral and its cation, with the neutral's Hartree–Fock orbitals and G0W0 levels, in PySCF (16 atoms): 106 s on 4 vCPUs (Intel Xeon)."]}